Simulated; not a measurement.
{"formula": "SmNiO3", "space_group": "Pnma", "property": "electric field gradients and quadrupole couplings", "method": {"name": "r²SCAN+U (U = 2.4 eV on Ni)", "program": "our DFT code", "known_error": "In our tests on 74 crystals, none a known magnet or with a U, 83 quadrupole couplings lay typically 10% from the measured ones, but small ones can be far off, and in four salts with nearly degenerate d orbitals Fe's Mössbauer splittings were mostly 1.6 to 3 times too large."}, "notes": ["The gradients are for atoms at rest. Vzz is the tensor's principal value of largest size. A coupling is the size of eQVzz/h, for the isotope's tabulated quadrupole moment Q (Stone, IAEA, INDC(NDS)-0833, 2021). A site's number counts its element's sites in the structure's order.", "The gradient at Ni is less sure than the known error says. In our repeats of gradients over 0.3 × 10²¹ V/m² that passed our other checks, our DFT code's and VASP's sizes differed by over a quarter at 17 of 48 sites of Ni and 12 of 44 of Ir, against 4% of all others.", "Any hyperfine field from the 4f moments of Sm is left out.", "The remaining notes are on the crystal's structure and ground state.", "Sm is calculated as trivalent, with its 4f electrons held in the core, so their moment and levels are left out. Its PAW file is pslibrary's, regenerated with an added f projector that was set by agreement with VASP.", "Sm's empty 4f level may really lie below the conduction band, and narrow the gap.", "In our tests on oxides of divalent Mn or Ni, the gap in r²SCAN with a U was mostly too narrow, by up to 1.8 eV.", "r²SCAN+U can choose the wrong magnetic order, or give one to a crystal that really has none."], "caution": "The crystal's structure or ground state is in some doubt; see the notes after the results.", "values": {"sites": {"Sm": {"Vzz_1e21_V_per_m2": null}, "Ni": {"Vzz_1e21_V_per_m2": -0.74, "asymmetry": 0.77, "isotope": "61Ni", "quadrupole_coupling_size_MHz": 2.91, "highest_NQR_line_MHz": 1.59}, "O1": {"Vzz_1e21_V_per_m2": 11.6, "asymmetry": 0.11, "Vzz_axis": "towards a neighbouring Ni", "isotope": "17O", "quadrupole_coupling_size_MHz": 7.18, "highest_NQR_line_MHz": 2.15}, "O2": {"Vzz_1e21_V_per_m2": 11.7, "asymmetry": 0.05, "Vzz_axis": "towards a neighbouring Ni", "isotope": "17O", "quadrupole_coupling_size_MHz": 7.22, "highest_NQR_line_MHz": 2.16}}}, "structure": {"cell": {"a": 5.463, "b": 7.556, "c": 5.305}, "sites": [["Sm", "4c", 0.057, 0.25, 0.4867], ["Ni", "4a", 0, 0, 0], ["O", "4c", 0.4823, 0.25, 0.5831], ["O", "8d", 0.207, 0.544, 0.706]], "relaxed_in": "r²SCAN+U (U = 2.4 eV on Ni)", "starting_structure": "a measured one from the Crystallography Open Database"}, "ground_state": {"method": "r²SCAN+U", "program": "our DFT code", "energy_above_hull_meV_per_atom": 0, "magnetic_order_without_4f_moments": "ferromagnetic"}, "notes_on_the_results": {"notes": ["In 10²¹ V/m², Vzz comes out as −11.3 (asymmetry 0.39) at Sm. That isn't given as a value, since the 4f electrons are frozen as a round shell, which leaves out their own gradient.", "By Löwdin's projections, O1's p orbital along the axis of Vzz holds 1.51 electrons, and the two across it 1.75 each on average; O2's p orbital along the axis of Vzz holds 1.51 electrons, and the two across it 1.75 each on average. These counts move charge from anions to cations, so they compare only between sites with like neighbours, and to about 0.03 electron. In our tests such counts followed large changes of a gradient, but not always those of about 10%.", "The gradients are those of the magnetic state, whose order, uneven filling of the orbitals or slight distortion can give a site a gradient or an asymmetry that the structure's symmetry forbids. Where it makes a site's atoms differ, the largest is given. Vzz runs from −0.74 to +0.55 at Ni. An NQR line leaves out the hyperfine field of that order, which would split it.", "The remaining notes are on the crystal's structure and ground state.", "The gap depends on the magnetic order: on the k-points of the final runs in r²SCAN+U, an order with opposed spins at +19.9 meV per Ni has a gap about 0.4 eV wider than the given order's.", "A distortion to a lower symmetry shifts atoms by up to 0.04 Å, which is averaged out in the structure that is given. Before that averaging, half of Ni has 6 O (2 at 1.98, 2 at 2.00 and 2 at 2.01 Å) and half has 6 O (2 at 1.90, 2 at 1.91 and 2 at 1.92 Å). Without that distortion it may have no gap.", "The electrons with a U may settle in several states, and this is the lowest that a search found in this cell.", "The search for the ground state also went on from the structure and moments of another calculation of this crystal, which had ended lower than its usual starts, and whose times aren't counted here. That calculation began from its own structure, in space group P2_1/c, which may have been a measured one."]}, "run_times": {"this_property": ["Our DFT code, r²SCAN+U single point with electric field gradients (20 atoms, 200 k-points, spin-polarised): 51 s on 16 vCPUs (Intel Xeon).", "Our DFT code, r²SCAN+U single point (20 atoms, 200 k-points, spin-polarised): 2.5 min on 16 vCPUs (Intel Xeon).", "Together these used 54 vCPU-minutes."]}}